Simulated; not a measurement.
{"material": "Mo₂N on AlP(110)", "family": "metallic compounds on III–V and II–VI semiconductors", "design": {"semiconductor": "AlP", "face": "(110)", "contact": "Mo2N"}, "name": "Mo₂N on AlP(110)", "semiconductor": "AlP", "semiconductor_face": "(110)", "contact": "Mo2N", "contact_structure": "relaxed from COD 1541975", "contact_space_group": "I4_1/amd", "spin": "none, so any magnetic order is left out", "terminating_element": null, "segregated_element": null, "method": "Periodic cells of alternating semiconductor and contact, each with two interfaces and its own orientation of the contact, which takes the strain. The learned potential PET-MAD chose each cell's endings and arrangement. Our DFT code then relaxed all but the semiconductor's middle in r²SCAN (PAW, 480 eV). A barrier joins r²SCAN's Fermi level to the bulk's HSE06 band edges through the electrostatic potential in that middle, with spin–orbit coupling in the valence edge. It and the interface energy are means of the cell's two interfaces. The interface energy is against the bulk semiconductor and the strained contact, whose strain energy is the learned potential's, at the chemical potentials given, which are in the middle of any range that is left free, and against the pure element for any added atoms. That with no reservoir has each cell at the potentials that favour it least, of those that the two crystals allow. A relaxation has settled once its forces are under 0.12 eV/Å and the next step promises under 0.03 eV, or once they are under 0.35 eV/Å and two steps have gained under 0.03 eV.", "check_against_measurements": {"summary": "This method failed its comparison with measurements on such contacts. Against 47 published barriers of cleanly laid contacts on III–V crystals, nearly all pure metals and two on an antimony-covered face, it was 0.30 eV off (root mean square), and 0.19 eV too low on average. The difference between two contacts on one crystal was 0.22 eV off, which is worse than the 0.17 eV of predicting none, though the difference between two semiconductors under one metal did beat that. These compounds, the ordered alloys and interface energies are unchecked. So these values are this method's, and aren't known to be a real contact's.", "properties": {}}, "notes": ["every interface is clean and at 0 K; the search lets the outer 3 to 4 Å of each crystal mix, which for a reactive metal can take up most or all of the contact, as that may be only 11 Å thick", "the search is short and can miss the lowest arrangement, and the barriers have no image lowering or band bending", "the k-mesh is shifted to leave out the zone's centre, so states at a band's very edge aren't sampled; a negative barrier means that the Fermi level lies in the band, and its size is rough", "VASP supplied the band edges' small steps from the k-mesh to the true extrema, and the spin–orbit shift"], "caution": "Some of these results are doubtful; see the notes after them.", "electron_barrier_eV": 0.81, "hole_barrier_eV": 1.45, "hse06_band_gap_eV": 2.26, "interface_energy_J_per_m2": 1.56, "interface_energy_with_no_reservoir_J_per_m2": 1.73, "values_are": "means over the cells", "cells_without_a_result": 0, "barrier_standard_error_eV": 0.14, "barrier_standard_error_is": "from the difference between a cell's two interfaces", "chemical_potentials_against_the_elements_eV": {"Al": -0.75, "P": -0.75, "Mo": -0.24, "N": -0.48}, "cells": [{"contact_face": "(001)", "contact_strains_percent": [1.7, -4.2], "area_angstrom2": 105.9, "formula": "Al75Mo96N50P75", "electron_barrier_eV": 0.86, "hole_barrier_eV": 1.4, "interface_energy_J_per_m2": 1.54, "k_mesh": [4, 2, 1], "largest_force_eV_per_angstrom": 0.094, "relaxation_settled": true, "thickest_mixed_layer_angstrom": 1.5, "contact_atoms": 146, "contact_atoms_over_3.6_angstrom_from_the_semiconductors": 105, "structure_from_the_learned_potential": {"lattice_angstrom": [[-7.738, 5.472, 0.0], [-3.869, -10.944, 0.0], [-4.231, -0.868, 46.042]], "species": ["Mo", "N", "N", "N", "N", "Mo", "N", "Mo", "Mo", "N", "Mo", "Mo", "Mo", "Mo", "Mo", "Mo", "Mo", "Mo", "Mo", "N", "Mo", "Mo", "Mo", "Mo", "Mo", "Mo", "N", "N", "Mo", "Mo", "N", "N", "Mo", "Mo", "Mo", "N", "N", "P", "Al", "P", "Al", "Al", "P", "P", "P", "Al", "Al", "N", "P", "Al", "Al", "P", "P", "Al", "Al", "P", "Al", "P", "P", "P", "P", "Al", "P", "P", "Al", "Al", "Al", "Al", "Al", "Al", "Al", "Al", "Al", "P", "P", "P", "P", "P", "Al", "P", "Al", "P", "Al", "P", "Al", "P", "Al", "P", "Al", "P", "Al", "P", "Al", "P", "Al", "P", "Al", "P", "Al", "P", "Al", "P", "Al", "P", "Al", "P", "Al", "P", "Al", "P", "Al", "P", "Al", "P", "Al", "P", "Al", "P", "Al", "P", "Al", "P", "Al", "P", "Al", "P", "Al", "P", "Al", "P", "Al", "P", "Al", "P", "Al", "P", "Al", "P", "Al", "P", "Al", "P", "Al", "P", "Al", "P", "Al", "P", "P", "P", "P", "P", "P", "Al", "Al", "Al", "Al", "Al", "Al", "Al", "P", "Al", "P", "P", "Al", "Al", "P", "P", "P", "P", "Al", "Al", "P", "Al", "P", "P", "Al", "Al", "Al", "Al", "P", "P", "P", "Al", "Al", "Al", "P", "P", "N", "N", "N", "Mo", "N", "Mo", "N", "N", "Mo", "Mo", "Mo", "Mo", "Mo", "Mo", "Mo", "Mo", "Mo", "Mo", "Mo", "Mo", "Mo", "Mo", "Mo", "Mo", "Mo", "Mo", "Mo", "Mo", "Mo", "Mo", "N", "N", "N", "N", "N", "N", "N", "N", "N", "N", "N", "N", "Mo", "Mo", "Mo", "Mo", "Mo", "Mo", "Mo", "Mo", "Mo", "Mo", "Mo", "Mo", "Mo", "Mo", "Mo", "Mo", "Mo", "Mo", "Mo", "Mo", "Mo", "Mo", "Mo", "Mo", "N", "N", "N", "N", "N", "N", "N", "N", "N", "N", "N", "N", "Mo", "Mo", "Mo", "Mo", "Mo", "Mo", "Mo", "Mo", "Mo", "Mo", "Mo", "Mo", "Mo", "Mo", "Mo", "Mo", "Mo", "Mo", "Mo", "Mo", "Mo", "Mo", "Mo", "Mo", "N", "N", "N", "N", "N", "N"], "cartesian_positions_angstrom": [[-2.03, -4.647, -18.017], [-6.894, 4.442, -18.19], [-6.909, -4.65, -18.134], [-8.866, -1.036, -18.125], [-4.962, 0.723, -18.086], [-5.879, 2.634, -18.0], [-4.997, -8.31, -18.111], [-4.033, -10.14, -17.978], [-5.936, -6.486, -17.933], [-3.066, -2.798, -17.952], [-7.812, -2.786, -17.907], [-1.139, -1.939, -17.815], [-8.837, -5.58, -17.852], [-4.994, -3.654, -17.783], [-6.957, -0.075, -17.796], [-3.145, 1.775, -17.777], [-3.046, -7.448, -17.773], [-3.829, -0.946, -17.53], [-7.046, 4.444, -16.122], [-2.09, -4.642, -16.0], [-7.924, -7.297, -16.089], [-4.085, -5.562, -16.068], [-6.827, -4.671, -16.053], [-9.752, -3.744, -16.055], [-5.184, -8.439, -16.003], [-8.822, -0.978, -15.999], [-3.913, -10.063, -15.915], [-5.954, 2.768, -15.916], [-5.333, 0.87, -15.956], [-5.919, -1.974, -15.856], [-5.96, -6.568, -15.794], [-7.849, -2.844, -15.787], [-1.876, -0.2, -15.795], [-3.229, -2.924, -15.729], [-8.103, 2.007, -15.428], [-4.037, -0.849, -15.388], [-8.207, 4.005, -14.591], [-5.171, -3.912, -14.464], [-2.947, -5.92, -13.734], [-1.982, 1.433, -13.682], [-7.883, -0.236, -13.596], [-3.93, -0.018, -13.603], [-6.014, 1.21, -13.516], [-9.735, -4.149, -13.537], [-1.944, -3.756, -13.505], [-7.508, -5.053, -13.372], [-0.08, -0.091, -13.342], [-5.918, -4.022, -12.978], [-7.689, -6.808, -11.738], [-5.782, 2.766, -11.691], [-5.771, -8.185, -11.688], [-3.825, -6.828, -11.69], [-3.912, -1.356, -11.649], [-5.812, -2.809, -11.591], [-9.709, -2.801, -11.586], [-7.776, -1.444, -11.563], [-1.916, -2.614, -11.501], [-7.697, 4.118, -11.415], [-5.794, 1.406, -9.725], [-1.927, 1.388, -9.727], [-1.935, -4.1, -9.667], [-3.857, -5.47, -9.715], [-5.797, -4.12, -9.635], [-9.645, -4.13, -9.635], [-7.727, 0.015, -9.692], [-7.718, -5.51, -9.698], [-3.882, 0.025, -9.705], [-7.721, 5.504, -9.553], [-5.8, -8.209, -7.762], [-5.806, 2.736, -7.748], [-1.943, -2.739, -7.722], [-5.797, -2.73, -7.725], [-9.646, -2.723, -7.734], [-3.858, -6.848, -7.774], [-3.865, -1.353, -7.764], [-7.719, -1.345, -7.743], [-7.736, -6.852, -7.75], [-7.746, 4.094, -7.674], [-3.864, 0.001, -5.808], [-5.799, -4.108, -5.801], [-7.735, -5.474, -5.808], [-5.798, 1.369, -5.811], [-7.734, 5.487, -5.776], [-1.942, -4.112, -5.799], [-3.871, -5.485, -5.817], [-1.932, 1.374, -5.816], [-7.735, 0.007, -5.798], [-9.664, -4.099, -5.804], [-5.804, -8.208, -3.869], [-3.869, -1.368, -3.869], [-5.804, -2.736, -3.869], [-7.738, -6.84, -3.869], [-9.673, -2.736, -3.869], [-7.738, 4.104, -3.869], [-1.935, -2.736, -3.869], [-3.869, -6.84, -3.869], [-5.804, 2.736, -3.869], [-7.738, -1.368, -3.869], [-3.869, -5.472, -1.935], [-1.935, 1.368, -1.935], [-3.869, 0.0, -1.935], [-5.804, -4.104, -1.935], [-7.738, 0.0, -1.935], [-9.673, -4.104, -1.935], [-7.738, 5.472, -1.935], [-1.935, -4.104, -1.935], [-7.738, -5.472, -1.935], [-5.804, 1.368, -1.935], [-1.935, -2.736, 0.0], [-3.869, -6.84, 0.0], [-5.804, -8.208, 0.0], [-3.869, -1.368, 0.0], [-5.804, 2.736, 0.0], [-7.738, -1.368, 0.0], [-9.673, -2.736, 0.0], [-7.738, 4.104, 0.0], [-5.804, -2.736, 0.0], [-7.738, -6.84, 0.0], [-7.738, 5.472, 1.935], [-1.935, -4.104, 1.935], [-3.869, -5.472, 1.935], [-1.935, 1.368, 1.935], [-7.738, -5.472, 1.935], [-5.804, 1.368, 1.935], [-7.738, 0.0, 1.935], [-9.673, -4.104, 1.935], [-3.869, 0.0, 1.935], [-5.804, -4.104, 1.935], [-9.673, -2.736, 3.869], [-7.738, 4.104, 3.869], [-1.935, -2.736, 3.869], [-3.869, -6.84, 3.869], [-5.804, -2.736, 3.869], [-7.738, -6.84, 3.869], [-5.804, 2.736, 3.869], [-7.738, -1.368, 3.869], [-5.804, -8.208, 3.869], [-3.869, -1.368, 3.869], [-7.746, 0.007, 5.799], [-9.664, -4.116, 5.795], [-7.732, 5.472, 5.807], [-1.946, -4.105, 5.783], [-3.879, 0.0, 5.822], [-5.808, -4.095, 5.809], [-7.73, -5.486, 5.8], [-5.813, 1.374, 5.831], [-3.886, -5.465, 5.771], [-1.937, 1.358, 5.838], [-3.901, -6.869, 7.661], [-7.733, -6.886, 7.718], [-7.757, -1.366, 7.735], [-7.726, 4.116, 7.756], [-3.871, -1.338, 7.795], [-1.932, -2.692, 7.674], [-5.815, -2.704, 7.729], [-9.689, -2.739, 7.714], [-5.813, 2.712, 7.799], [-5.805, -8.271, 7.825], [-3.902, -5.396, 9.479], [-7.77, -5.476, 9.592], [-1.94, -4.118, 9.53], [-7.761, -0.003, 9.671], [-5.86, -4.076, 9.654], [-9.691, -4.109, 9.65], [-7.716, 5.414, 9.749], [-3.864, 0.001, 9.79], [-5.81, 1.332, 9.772], [-1.906, 1.332, 9.877], [-3.837, -6.764, 11.337], [-7.772, -6.914, 11.466], [-2.005, -2.76, 11.418], [-9.7, -2.698, 11.552], [-7.739, 3.924, 11.623], [-5.89, -2.686, 11.587], [-7.803, -1.291, 11.667], [-3.902, -1.407, 11.706], [-5.73, -8.018, 11.707], [-5.761, 2.593, 11.806], [-4.248, -5.485, 13.248], [-7.995, -5.494, 13.268], [-9.915, -4.225, 13.312], [-2.383, -4.065, 13.318], [-6.09, -3.999, 13.536], [-7.656, 5.083, 13.69], [-8.485, -0.19, 13.693], [-3.328, -1.753, 14.06], [-5.409, 1.748, 14.103], [-5.376, -7.596, 14.188], [-8.25, -6.317, 14.942], [-6.334, -1.029, 15.557], [-8.171, 2.677, 15.596], [-6.19, 3.575, 15.682], [-4.329, -4.647, 15.688], [-7.396, -8.105, 15.702], [-10.161, -2.77, 15.708], [-2.512, 0.908, 15.715], [-6.354, -5.555, 15.716], [-5.325, -2.827, 15.748], [-7.111, 0.89, 15.758], [-9.372, -4.651, 15.777], [-1.432, -0.959, 15.786], [-4.394, 0.01, 15.776], [-4.446, -9.172, 15.792], [-3.58, -6.548, 15.806], [-2.396, -3.71, 15.797], [-8.323, -1.762, 15.86], [-9.19, -0.096, 17.556], [-7.295, -3.764, 17.558], [-3.388, -1.924, 17.555], [-5.36, -7.364, 17.614], [-11.115, -5.55, 17.628], [-5.33, 1.774, 17.618], [-6.266, -0.964, 17.661], [-8.186, 2.698, 17.674], [-4.379, -4.621, 17.714], [-8.215, -6.426, 17.716], [-2.396, 0.841, 17.748], [-10.202, -2.816, 17.766], [-7.276, -8.272, 17.783], [-5.354, -2.798, 17.863], [-7.281, 0.84, 17.864], [-1.46, -0.999, 17.896], [-3.391, -6.436, 17.898], [-9.205, -4.642, 17.934], [-5.346, -7.353, 19.719], [-11.138, -5.54, 19.743], [-5.337, 1.764, 19.714], [-3.407, -1.885, 19.682], [-9.211, -0.056, 19.712], [-7.278, -3.709, 19.702], [-4.382, -9.187, 19.894], [-6.316, 3.58, 19.919], [-4.37, -0.059, 19.892], [-2.454, -3.71, 19.907], [-8.261, -1.896, 19.903], [-6.32, -5.529, 19.916], [-7.276, -8.263, 19.938], [-1.469, -0.98, 19.983], [-7.275, 0.848, 19.967], [-5.34, -2.802, 19.97], [-3.403, -6.446, 19.982], [-9.206, -4.623, 20.016], [-2.444, 0.856, 21.706], [-8.234, 2.661, 21.726], [-6.306, -0.974, 21.709], [-4.379, -4.619, 21.73], [-10.176, -2.797, 21.715], [-8.232, -6.462, 21.741], [-5.339, 1.767, 21.801], [-3.407, -1.888, 21.793], [-9.207, -0.06, 21.809], [-7.269, -3.702, 21.811], [-5.351, -7.352, 21.807], [-11.152, -5.534, 21.833], [-6.31, 3.583, 22.023], [-4.376, -0.063, 21.992], [-2.445, -3.709, 22.012], [-8.244, -1.884, 21.998], [-6.316, -5.532, 22.026], [-4.384, -9.176, 21.995], [-8.242, -6.441, 23.85], [-2.444, 0.858, 23.81], [-8.244, 2.672, 23.832], [-6.317, -0.976, 23.814], [-4.378, -4.62, 23.84], [-10.172, -2.794, 23.809], [-7.278, -8.266, 24.035], [-1.457, -0.958, 23.993], [-7.275, 0.853, 24.024], [-5.355, -2.798, 24.026], [-3.397, -6.434, 24.025], [-9.2, -4.616, 24.037], [-6.307, 3.585, 24.116], [-4.38, -0.06, 24.094], [-2.425, -3.743, 24.122], [-8.246, -1.893, 24.112], [-6.321, -5.504, 24.14], [-4.365, -9.191, 24.094], [-5.341, 1.748, 25.851], [-3.406, -1.883, 25.807], [-9.199, -0.088, 25.858], [-7.272, -3.709, 25.915], [-5.349, -7.354, 25.853], [-11.138, -5.528, 25.835], [-8.276, 2.643, 25.944], [-6.29, -0.965, 25.922], [-4.406, -4.638, 25.965], [-10.256, -2.813, 25.907], [-8.224, -6.412, 25.958], [-2.474, 0.848, 25.91], [-1.473, -0.966, 26.07], [-7.28, 0.828, 26.129], [-5.34, -2.793, 26.118], [-3.41, -6.449, 26.126], [-9.213, -4.59, 26.14], [-7.291, -8.262, 26.129]]}, "structure_relaxed_in_r2scan": {"lattice_angstrom": [[-7.738, 5.472, 0.0], [-3.869, -10.944, 0.0], [-4.226, -0.853, 46.034]], "species": ["Mo", "N", "N", "N", "N", "Mo", "N", "Mo", "Mo", "N", "Mo", "Mo", "Mo", "Mo", "Mo", "Mo", "Mo", "Mo", "Mo", "N", "Mo", "Mo", "Mo", "Mo", "Mo", "Mo", "N", "N", "Mo", "Mo", "N", "N", "Mo", "Mo", "Mo", "N", "N", "P", "Al", "P", "Al", "Al", "P", "P", "P", "Al", "Al", "N", "P", "Al", "Al", "P", "P", "Al", "Al", "P", "Al", "P", "P", "P", "P", "Al", "P", "P", "Al", "Al", "Al", "Al", "Al", "Al", "Al", "Al", "Al", "P", "P", "P", "P", "P", "Al", "P", "Al", "P", "Al", "P", "Al", "P", "Al", "P", "Al", "P", "Al", "P", "Al", "P", "Al", "P", "Al", "P", "Al", "P", "Al", "P", "Al", "P", "Al", "P", "Al", "P", "Al", "P", "Al", "P", "Al", "P", "Al", "P", "Al", "P", "Al", "P", "Al", "P", "Al", "P", "Al", "P", "Al", "P", "Al", "P", "Al", "P", "Al", "P", "Al", "P", "Al", "P", "Al", "P", "Al", "P", "Al", "P", "Al", "P", "Al", "P", "P", "P", "P", "P", "P", "Al", "Al", "Al", "Al", "Al", "Al", "Al", "P", "Al", "P", "P", "Al", "Al", "P", "P", "P", "P", "Al", "Al", "P", "Al", "P", "P", "Al", "Al", "Al", "Al", "P", "P", "P", "Al", "Al", "Al", "P", "P", "N", "N", "N", "Mo", "N", "Mo", "N", "N", "Mo", "Mo", "Mo", "Mo", "Mo", "Mo", "Mo", "Mo", "Mo", "Mo", "Mo", "Mo", "Mo", "Mo", "Mo", "Mo", "Mo", "Mo", "Mo", "Mo", "Mo", "Mo", "N", "N", "N", "N", "N", "N", "N", "N", "N", "N", "N", "N", "Mo", "Mo", "Mo", "Mo", "Mo", "Mo", "Mo", "Mo", "Mo", "Mo", "Mo", "Mo", "Mo", "Mo", "Mo", "Mo", "Mo", "Mo", "Mo", "Mo", "Mo", "Mo", "Mo", "Mo", "N", "N", "N", "N", "N", "N", "N", "N", "N", "N", "N", "N", "Mo", "Mo", "Mo", "Mo", "Mo", "Mo", "Mo", "Mo", "Mo", "Mo", "Mo", "Mo", "Mo", "Mo", "Mo", "Mo", "Mo", "Mo", "Mo", "Mo", "Mo", "Mo", "Mo", "Mo", "N", "N", "N", "N", "N", "N"], "cartesian_positions_angstrom": [[-2.078, -4.623, -18.072], [-6.96, 4.437, -18.233], [-6.973, -4.635, -18.195], [-8.92, -1.006, -18.1], [-5.008, 0.726, -18.095], [-5.933, 2.651, -18.066], [-5.058, -8.311, -18.134], [-4.03, -10.111, -18.092], [-5.994, -6.472, -17.989], [-3.134, -2.795, -17.929], [-7.895, -2.788, -17.922], [-1.196, -1.912, -17.834], [-8.914, -5.573, -17.904], [-5.066, -3.686, -17.775], [-6.988, -0.08, -17.762], [-3.21, 1.796, -17.774], [-3.114, -7.44, -17.758], [-3.926, -0.968, -17.513], [-7.068, 4.384, -16.175], [-2.15, -4.642, -16.053], [-7.929, -7.365, -16.158], [-4.124, -5.57, -16.106], [-6.9, -4.722, -16.058], [-9.817, -3.761, -16.054], [-5.184, -8.416, -16.021], [-8.893, -1.026, -15.976], [-3.964, -10.096, -16.029], [-5.963, 2.753, -15.962], [-5.364, 0.881, -15.948], [-6.002, -1.998, -15.913], [-6.013, -6.579, -15.881], [-7.919, -2.871, -15.834], [-1.931, -0.2, -15.869], [-3.313, -2.92, -15.69], [-8.224, 1.974, -15.475], [-4.127, -0.846, -15.371], [-8.269, 3.993, -14.663], [-5.25, -3.978, -14.481], [-3.02, -5.952, -13.747], [-1.968, 1.397, -13.705], [-7.894, -0.21, -13.628], [-3.958, -0.016, -13.601], [-6.026, 1.232, -13.498], [-9.748, -4.23, -13.539], [-2.07, -3.737, -13.536], [-7.475, -5.06, -13.394], [-0.104, -0.159, -13.38], [-5.917, -4.005, -12.96], [-7.693, -6.81, -11.738], [-5.786, 2.772, -11.681], [-5.782, -8.204, -11.705], [-3.836, -6.848, -11.694], [-3.92, -1.338, -11.637], [-5.814, -2.791, -11.593], [-9.718, -2.825, -11.62], [-7.791, -1.439, -11.594], [-1.95, -2.637, -11.5], [-7.725, 4.089, -11.426], [-5.805, 1.404, -9.724], [-1.942, 1.395, -9.729], [-1.943, -4.122, -9.671], [-3.87, -5.486, -9.727], [-5.809, -4.126, -9.649], [-9.658, -4.132, -9.653], [-7.73, -0.002, -9.706], [-7.73, -5.512, -9.712], [-3.89, 0.028, -9.694], [-7.739, 5.504, -9.578], [-5.811, -8.215, -7.76], [-5.814, 2.73, -7.75], [-1.943, -2.752, -7.731], [-5.802, -2.746, -7.733], [-9.657, -2.734, -7.744], [-3.871, -6.854, -7.779], [-3.867, -1.369, -7.761], [-7.727, -1.362, -7.752], [-7.744, -6.851, -7.758], [-7.752, 4.094, -7.691], [-3.871, -0.004, -5.815], [-5.799, -4.11, -5.798], [-7.736, -5.476, -5.815], [-5.806, 1.366, -5.806], [-7.739, 5.482, -5.786], [-1.943, -4.114, -5.796], [-3.871, -5.49, -5.824], [-1.939, 1.368, -5.81], [-7.739, -0.002, -5.811], [-9.667, -4.103, -5.805], [-5.804, -8.208, -3.869], [-3.869, -1.368, -3.869], [-5.804, -2.736, -3.869], [-7.738, -6.84, -3.869], [-9.673, -2.736, -3.869], [-7.738, 4.104, -3.869], [-1.935, -2.736, -3.869], [-3.869, -6.84, -3.869], [-5.804, 2.736, -3.869], [-7.738, -1.368, -3.869], [-3.869, -5.472, -1.935], [-1.935, 1.368, -1.935], [-3.869, 0.0, -1.935], [-5.804, -4.104, -1.935], [-7.738, 0.0, -1.935], [-9.673, -4.104, -1.935], [-7.738, 5.472, -1.935], [-1.935, -4.104, -1.935], [-7.738, -5.472, -1.935], [-5.804, 1.368, -1.935], [-1.935, -2.736, 0.0], [-3.869, -6.84, 0.0], [-5.804, -8.208, 0.0], [-3.869, -1.368, 0.0], [-5.804, 2.736, 0.0], [-7.738, -1.368, 0.0], [-9.673, -2.736, 0.0], [-7.738, 4.104, 0.0], [-5.804, -2.736, 0.0], [-7.738, -6.84, 0.0], [-7.738, 5.472, 1.935], [-1.935, -4.104, 1.935], [-3.869, -5.472, 1.935], [-1.935, 1.368, 1.935], [-7.738, -5.472, 1.935], [-5.804, 1.368, 1.935], [-7.738, 0.0, 1.935], [-9.673, -4.104, 1.935], [-3.869, 0.0, 1.935], [-5.804, -4.104, 1.935], [-9.673, -2.736, 3.869], [-7.738, 4.104, 3.869], [-1.935, -2.736, 3.869], [-3.869, -6.84, 3.869], [-5.804, -2.736, 3.869], [-7.738, -6.84, 3.869], [-5.804, 2.736, 3.869], [-7.738, -1.368, 3.869], [-5.804, -8.208, 3.869], [-3.869, -1.368, 3.869], [-7.74, 0.011, 5.799], [-9.66, -4.115, 5.793], [-7.729, 5.469, 5.812], [-1.943, -4.1, 5.788], [-3.871, -0.001, 5.826], [-5.807, -4.094, 5.807], [-7.728, -5.488, 5.806], [-5.805, 1.374, 5.825], [-3.881, -5.465, 5.776], [-1.93, 1.361, 5.833], [-3.888, -6.866, 7.67], [-7.728, -6.882, 7.728], [-7.75, -1.362, 7.73], [-7.716, 4.121, 7.762], [-3.868, -1.333, 7.805], [-1.922, -2.687, 7.685], [-5.808, -2.707, 7.735], [-9.678, -2.744, 7.719], [-5.807, 2.714, 7.796], [-5.798, -8.265, 7.823], [-3.879, -5.398, 9.498], [-7.758, -5.485, 9.618], [-1.923, -4.101, 9.549], [-7.741, 0.009, 9.659], [-5.845, -4.084, 9.658], [-9.676, -4.109, 9.653], [-7.714, 5.433, 9.747], [-3.863, 0.016, 9.798], [-5.807, 1.359, 9.775], [-1.905, 1.351, 9.867], [-3.807, -6.755, 11.364], [-7.757, -6.926, 11.488], [-1.997, -2.733, 11.435], [-9.679, -2.699, 11.554], [-7.748, 3.994, 11.644], [-5.862, -2.71, 11.593], [-7.77, -1.304, 11.63], [-3.905, -1.392, 11.72], [-5.706, -8.016, 11.705], [-5.787, 2.625, 11.813], [-4.15, -5.487, 13.292], [-7.962, -5.517, 13.3], [-9.833, -4.21, 13.326], [-2.277, -4.057, 13.355], [-6.035, -4.036, 13.553], [-7.674, 5.175, 13.72], [-8.352, -0.204, 13.657], [-3.326, -1.713, 14.064], [-5.48, 1.762, 14.098], [-5.373, -7.692, 14.183], [-8.238, -6.259, 15.012], [-6.352, -0.995, 15.689], [-8.205, 2.694, 15.678], [-6.225, 3.571, 15.756], [-4.357, -4.627, 15.767], [-7.405, -8.065, 15.765], [-10.214, -2.773, 15.8], [-2.53, 0.921, 15.895], [-6.36, -5.482, 15.815], [-5.351, -2.767, 15.778], [-7.106, 0.914, 15.802], [-9.377, -4.598, 15.848], [-1.453, -0.943, 15.851], [-4.386, 0.041, 15.877], [-4.514, -9.137, 15.949], [-3.637, -6.564, 15.837], [-2.435, -3.683, 15.847], [-8.357, -1.73, 15.932], [-9.215, -0.067, 17.588], [-7.329, -3.749, 17.556], [-3.437, -1.885, 17.583], [-5.403, -7.326, 17.663], [-11.127, -5.515, 17.691], [-5.392, 1.834, 17.686], [-6.305, -0.943, 17.76], [-8.214, 2.746, 17.736], [-4.432, -4.594, 17.798], [-8.309, -6.442, 17.822], [-2.448, 0.843, 17.933], [-10.253, -2.768, 17.869], [-7.3, -8.248, 17.835], [-5.389, -2.77, 17.908], [-7.324, 0.873, 17.944], [-1.495, -0.974, 17.967], [-3.414, -6.386, 17.955], [-9.229, -4.6, 17.992], [-5.369, -7.302, 19.773], [-11.178, -5.503, 19.83], [-5.375, 1.794, 19.807], [-3.442, -1.871, 19.725], [-9.239, -0.015, 19.768], [-7.315, -3.674, 19.723], [-4.419, -9.152, 19.869], [-6.328, 3.628, 19.803], [-4.389, -0.032, 19.879], [-2.504, -3.686, 19.905], [-8.285, -1.853, 19.868], [-6.349, -5.498, 19.892], [-7.326, -8.215, 19.986], [-1.511, -0.937, 20.07], [-7.318, 0.895, 20.036], [-5.382, -2.774, 20.023], [-3.433, -6.385, 20.045], [-9.24, -4.583, 20.073], [-2.474, 0.886, 21.731], [-8.276, 2.718, 21.812], [-6.348, -0.94, 21.705], [-4.423, -4.571, 21.757], [-10.204, -2.755, 21.716], [-8.291, -6.414, 21.793], [-5.358, 1.792, 21.922], [-3.434, -1.849, 21.855], [-9.222, -0.016, 21.893], [-7.312, -3.665, 21.861], [-5.403, -7.316, 21.882], [-11.197, -5.483, 21.963], [-6.341, 3.623, 21.924], [-4.409, -0.036, 21.996], [-2.484, -3.675, 22.027], [-8.278, -1.845, 22.003], [-6.351, -5.491, 22.021], [-4.411, -9.118, 21.997], [-8.276, -6.398, 23.898], [-2.472, 0.905, 23.838], [-8.282, 2.7, 23.943], [-6.343, -0.955, 23.812], [-4.417, -4.584, 23.877], [-10.203, -2.737, 23.818], [-7.314, -8.234, 24.005], [-1.48, -0.905, 23.87], [-7.288, 0.868, 23.98], [-5.391, -2.766, 23.96], [-3.441, -6.391, 24.004], [-9.245, -4.581, 23.993], [-6.343, 3.618, 24.026], [-4.431, -0.002, 24.1], [-2.461, -3.695, 24.136], [-8.297, -1.849, 24.123], [-6.354, -5.48, 24.144], [-4.383, -9.136, 24.106], [-5.38, 1.792, 25.819], [-3.444, -1.839, 25.764], [-9.242, -0.045, 25.839], [-7.295, -3.669, 25.916], [-5.401, -7.294, 25.848], [-11.186, -5.493, 25.771], [-8.314, 2.672, 26.067], [-6.319, -0.921, 25.931], [-4.439, -4.622, 26.001], [-10.281, -2.773, 25.949], [-8.225, -6.362, 26.015], [-2.523, 0.88, 25.966], [-1.492, -0.927, 25.986], [-7.311, 0.866, 26.115], [-5.356, -2.751, 26.077], [-3.436, -6.422, 26.144], [-9.243, -4.553, 26.129], [-7.328, -8.22, 26.132]]}}, {"contact_face": "(100)", "contact_strains_percent": [5.4, -0.7], "area_angstrom2": 105.9, "formula": "Al67Mo83N44P70", "electron_barrier_eV": 0.76, "hole_barrier_eV": 1.5, "interface_energy_J_per_m2": 1.59, "rough_electron_barriers_at_the_semiconductors_upper_and_lower_faces_from_the_field_in_its_middle_eV": [0.49, 1.03], "k_mesh": [4, 2, 1], "largest_force_eV_per_angstrom": 0.105, "relaxation_settled": true, "thickest_mixed_layer_angstrom": 1.0, "contact_atoms": 127, "contact_atoms_over_3.6_angstrom_from_the_semiconductors": 86, "structure_from_the_learned_potential": {"lattice_angstrom": [[-7.738, 5.472, 0.0], [-3.869, -10.944, 0.0], [1.935, -0.274, 41.386]], "species": ["Mo", "Mo", "N", "Mo", "N", "N", "Mo", "Mo", "Mo", "Mo", "Mo", "N", "N", "N", "Mo", "Mo", "Mo", "Mo", "Mo", "Mo", "Mo", "Mo", "Mo", "Mo", "Mo", "Mo", "Mo", "N", "Mo", "Mo", "N", "N", "N", "N", "N", "Mo", "P", "P", "P", "P", "Al", "Al", "N", "P", "Al", "P", "P", "Al", "P", "Al", "Al", "Al", "P", "P", "P", "P", "P", "Al", "Al", "Al", "P", "P", "Al", "Al", "Al", "Al", "Al", "Al", "Al", "P", "P", "P", "P", "P", "Al", "P", "Al", "P", "Al", "P", "Al", "P", "Al", "P", "Al", "P", "Al", "P", "Al", "P", "Al", "P", "Al", "P", "Al", "P", "Al", "P", "Al", "P", "Al", "P", "Al", "P", "Al", "P", "Al", "P", "Al", "P", "Al", "P", "Al", "P", "Al", "P", "Al", "P", "Al", "P", "Al", "P", "Al", "P", "Al", "P", "Al", "P", "Al", "P", "Al", "P", "Al", "P", "Al", "P", "Al", "P", "Al", "P", "Al", "P", "Al", "P", "P", "P", "P", "P", "P", "Al", "Al", "Al", "Al", "Al", "P", "Al", "Al", "Al", "Al", "P", "P", "Al", "P", "P", "P", "Al", "P", "Al", "Al", "Al", "P", "P", "Al", "P", "N", "N", "N", "Mo", "N", "N", "N", "Mo", "Mo", "Mo", "Mo", "Mo", "Mo", "Mo", "N", "Mo", "Mo", "Mo", "Mo", "Mo", "N", "Mo", "Mo", "Mo", "Mo", "Mo", "Mo", "N", "N", "N", "Mo", "Mo", "N", "N", "Mo", "Mo", "Mo", "Mo", "Mo", "Mo", "Mo", "Mo", "N", "N", "N", "Mo", "Mo", "Mo", "N", "N", "N", "Mo", "Mo", "Mo", "Mo", "Mo", "Mo", "Mo", "Mo", "Mo", "N", "N", "N", "Mo", "Mo", "Mo", "N", "N", "N", "Mo", "Mo", "Mo", "Mo", "Mo", "Mo", "Mo", "Mo", "Mo", "N", "N", "N", "Mo", "Mo", "Mo", "N", "N", "N", "Mo", "Mo", "Mo"], "cartesian_positions_angstrom": [[-5.295, -9.678, -17.348], [-5.342, -0.45, -17.358], [-3.235, -8.97, -17.325], [-9.909, -5.384, -17.335], [-3.315, 0.237, -17.332], [-4.274, -2.311, -17.314], [-7.042, -6.077, -17.348], [-8.218, 0.328, -17.405], [-2.206, -1.616, -17.28], [-9.129, -2.312, -17.295], [-6.13, -3.452, -17.269], [-0.326, -0.596, -17.28], [-7.163, -1.549, -17.27], [-8.12, -4.216, -17.272], [-4.325, 2.119, -17.342], [-4.232, -7.058, -17.303], [-3.272, -4.237, -17.3], [-7.054, 2.961, -17.344], [-9.091, -7.01, -15.415], [-3.394, -8.738, -15.352], [-1.354, -3.341, -15.388], [-4.158, -2.584, -15.334], [-6.123, -7.995, -15.371], [-5.232, -5.11, -15.323], [-6.12, 1.197, -15.349], [-2.25, -6.212, -15.321], [-0.449, -0.643, -15.23], [-8.107, 0.298, -15.4], [-3.143, 0.313, -15.258], [-7.972, -4.333, -15.227], [-7.087, -6.172, -15.222], [-4.294, -6.933, -15.178], [-4.215, 2.102, -15.217], [-3.199, -4.382, -15.168], [-7.145, 3.049, -15.219], [-7.262, -1.592, -15.085], [-2.353, -1.639, -13.98], [-9.226, -2.758, -13.898], [-5.184, -9.649, -13.809], [-6.045, -3.317, -13.78], [-4.896, -0.448, -13.407], [-9.404, -5.783, -13.089], [-6.135, 0.967, -13.007], [-7.584, -0.055, -12.98], [-5.623, -8.199, -11.773], [-3.878, -6.624, -11.818], [-7.821, -7.077, -11.77], [-1.901, -2.284, -11.682], [-7.45, 4.205, -11.75], [-5.875, 2.369, -11.699], [-9.704, -2.44, -11.555], [-5.841, -2.844, -11.426], [-4.054, -1.32, -11.37], [-7.63, -1.343, -11.2], [-1.932, -3.967, -9.849], [-9.614, -4.09, -9.79], [-1.905, 1.372, -9.787], [-3.832, -5.49, -9.79], [-7.793, -5.652, -9.78], [-7.666, 5.484, -9.734], [-5.853, -4.274, -9.618], [-5.821, 1.42, -9.551], [-3.903, 0.087, -9.531], [-7.761, 0.14, -9.443], [-5.761, -8.203, -7.81], [-1.938, -2.706, -7.801], [-9.66, -2.768, -7.768], [-5.827, -2.763, -7.743], [-5.815, 2.802, -7.674], [-3.819, -6.829, -7.795], [-7.749, 4.153, -7.757], [-7.723, -6.853, -7.74], [-3.886, -1.376, -7.692], [-7.755, -1.375, -7.649], [-3.869, 0.014, -5.784], [-5.789, -4.116, -5.8], [-7.726, -5.472, -5.809], [-5.81, 1.373, -5.787], [-7.753, 5.488, -5.801], [-1.932, -4.082, -5.842], [-3.848, -5.485, -5.829], [-1.936, 1.393, -5.834], [-7.747, 0.018, -5.762], [-9.671, -4.116, -5.814], [-5.804, -8.208, -3.869], [-3.869, -1.368, -3.869], [-5.804, -2.736, -3.869], [-7.738, -6.84, -3.869], [-9.673, -2.736, -3.869], [-7.738, 4.104, -3.869], [-1.935, -2.736, -3.869], [-3.869, -6.84, -3.869], [-5.804, 2.736, -3.869], [-7.738, -1.368, -3.869], [-3.869, -5.472, -1.935], [-1.935, 1.368, -1.935], [-3.869, 0.0, -1.935], [-5.804, -4.104, -1.935], [-7.738, 0.0, -1.935], [-9.673, -4.104, -1.935], [-7.738, 5.472, -1.935], [-1.935, -4.104, -1.935], [-7.738, -5.472, -1.935], [-5.804, 1.368, -1.935], [-1.935, -2.736, 0.0], [-3.869, -6.84, 0.0], [-5.804, -8.208, 0.0], [-3.869, -1.368, 0.0], [-5.804, 2.736, 0.0], [-7.738, -1.368, 0.0], [-9.673, -2.736, 0.0], [-7.738, 4.104, 0.0], [-5.804, -2.736, 0.0], [-7.738, -6.84, 0.0], [-7.738, 5.472, 1.935], [-1.935, -4.104, 1.935], [-3.869, -5.472, 1.935], [-1.935, 1.368, 1.935], [-7.738, -5.472, 1.935], [-5.804, 1.368, 1.935], [-7.738, 0.0, 1.935], [-9.673, -4.104, 1.935], [-3.869, 0.0, 1.935], [-5.804, -4.104, 1.935], [-9.673, -2.736, 3.869], [-7.738, 4.104, 3.869], [-1.935, -2.736, 3.869], [-3.869, -6.84, 3.869], [-5.804, -2.736, 3.869], [-7.738, -6.84, 3.869], [-5.804, 2.736, 3.869], [-7.738, -1.368, 3.869], [-5.804, -8.208, 3.869], [-3.869, -1.368, 3.869], [-7.752, 0.028, 5.769], [-9.665, -4.13, 5.769], [-7.729, 5.44, 5.82], [-1.958, -4.09, 5.832], [-3.864, -0.014, 5.822], [-5.826, -4.096, 5.796], [-7.731, -5.5, 5.827], [-5.791, 1.358, 5.814], [-3.89, -5.451, 5.775], [-1.921, 1.346, 5.811], [-3.885, -6.818, 7.704], [-7.734, 3.995, 7.737], [-7.762, -1.29, 7.719], [-7.71, -6.897, 7.801], [-3.904, -1.365, 7.798], [-9.696, -2.693, 7.627], [-5.853, -2.69, 7.692], [-5.771, -8.26, 7.754], [-1.985, -2.746, 7.798], [-5.756, 2.674, 7.776], [-9.776, -4.2, 9.418], [-7.727, 0.19, 9.594], [-3.883, -5.433, 9.619], [-7.807, -5.412, 9.658], [-7.723, 5.288, 9.688], [-5.834, -4.122, 9.568], [-1.908, 1.201, 9.651], [-3.838, -0.129, 9.827], [-1.985, -4.008, 9.835], [-5.678, 1.416, 9.824], [-7.857, -1.334, 11.284], [-9.683, -2.76, 11.231], [-3.917, -6.973, 11.368], [-5.945, -8.339, 11.495], [-5.052, 3.031, 11.524], [-6.414, -3.093, 11.576], [-7.636, 3.935, 11.759], [-3.458, -1.182, 12.034], [-1.86, -3.023, 12.07], [-8.086, -5.472, 12.1], [-6.04, -9.151, 13.353], [-9.22, 1.062, 13.375], [-5.153, 2.566, 13.391], [-1.317, -0.215, 13.407], [-6.141, 0.104, 13.465], [-5.27, -6.3, 13.607], [-9.869, -1.89, 13.664], [-3.315, -5.598, 13.631], [-4.068, 0.691, 13.566], [-8.915, -3.754, 13.586], [-7.24, 1.853, 13.59], [-7.183, -7.254, 13.636], [-9.942, -6.412, 13.632], [-4.123, -8.082, 13.709], [-11.025, -4.558, 13.7], [-8.056, -0.863, 13.711], [-5.337, -1.759, 13.657], [-6.327, -4.592, 13.712], [-5.183, 2.77, 15.495], [-9.025, 0.966, 15.533], [-1.312, -0.07, 15.523], [-2.338, 1.809, 15.55], [-6.182, -0.0, 15.587], [-3.307, -0.815, 15.533], [-10.148, -1.704, 15.682], [-5.157, -6.414, 15.671], [-7.263, -2.61, 15.65], [-5.177, -1.925, 15.638], [-10.057, -6.32, 15.682], [-2.326, -2.706, 15.646], [-8.056, 3.52, 15.639], [-8.066, -5.526, 15.671], [-9.12, -3.613, 15.717], [-6.174, -4.486, 15.721], [-4.124, -3.801, 15.724], [-11.084, -4.424, 15.824], [-3.326, -5.478, 17.699], [-7.166, -7.428, 17.644], [-7.179, 1.772, 17.667], [-4.17, 0.96, 17.638], [-8.073, -0.784, 17.669], [-4.217, -8.147, 17.728], [-9.179, 0.979, 17.723], [-5.333, -6.33, 17.781], [-5.287, 2.76, 17.672], [-5.07, -1.954, 17.748], [-8.984, -3.755, 17.797], [-1.18, -0.104, 17.726], [-9.96, -1.831, 17.794], [-2.2, 1.734, 17.696], [-6.071, -0.053, 17.709], [-2.439, -2.633, 17.736], [-6.273, -4.411, 17.781], [-6.312, 4.658, 17.764], [-10.996, -4.645, 19.819], [-3.285, -0.995, 19.813], [-7.142, -2.805, 19.858], [-4.237, -3.559, 19.872], [-8.124, -5.372, 19.872], [-8.097, 3.729, 19.836], [-9.161, -3.528, 19.886], [-1.404, 0.077, 19.82], [-5.291, -1.724, 19.845], [-5.051, -6.508, 19.848], [-5.028, 2.603, 19.797], [-8.918, 0.82, 19.834], [-6.089, 4.454, 19.864], [-2.237, -2.805, 19.881], [-6.116, -4.646, 19.885], [-10.217, -1.672, 19.861], [-2.453, 1.935, 19.816], [-6.351, 0.137, 19.798], [-7.173, 1.737, 21.966], [-3.308, -5.522, 21.978], [-7.171, -7.36, 21.988], [-4.204, -8.104, 21.984], [-4.203, 0.979, 21.987], [-8.076, -0.836, 21.974], [-5.299, 2.788, 21.894], [-9.176, 0.985, 21.943], [-5.306, -6.306, 21.922], [-1.204, -0.117, 21.934], [-5.062, -1.921, 21.948], [-8.933, -3.775, 21.956], [-6.08, -0.061, 21.841], [-9.951, -1.877, 21.954], [-2.208, 1.77, 21.909], [-6.299, 4.671, 21.937], [-2.444, -2.589, 21.955], [-6.306, -4.436, 21.962]]}, "structure_relaxed_in_r2scan": {"lattice_angstrom": [[-7.738, 5.472, 0.0], [-3.869, -10.944, 0.0], [1.76, -0.14, 41.386]], "species": ["Mo", "Mo", "N", "Mo", "N", "N", "Mo", "Mo", "Mo", "Mo", "Mo", "N", "N", "N", "Mo", "Mo", "Mo", "Mo", "Mo", "Mo", "Mo", "Mo", "Mo", "Mo", "Mo", "Mo", "Mo", "N", "Mo", "Mo", "N", "N", "N", "N", "N", "Mo", "P", "P", "P", "P", "Al", "Al", "N", "P", "Al", "P", "P", "Al", "P", "Al", "Al", "Al", "P", "P", "P", "P", "P", "Al", "Al", "Al", "P", "P", "Al", "Al", "Al", "Al", "Al", "Al", "Al", "P", "P", "P", "P", "P", "Al", "P", "Al", "P", "Al", "P", "Al", "P", "Al", "P", "Al", "P", "Al", "P", "Al", "P", "Al", "P", "Al", "P", "Al", "P", "Al", "P", "Al", "P", "Al", "P", "Al", "P", "Al", "P", "Al", "P", "Al", "P", "Al", "P", "Al", "P", "Al", "P", "Al", "P", "Al", "P", "Al", "P", "Al", "P", "Al", "P", "Al", "P", "Al", "P", "Al", "P", "Al", "P", "Al", "P", "Al", "P", "Al", "P", "Al", "P", "Al", "P", "P", "P", "P", "P", "P", "Al", "Al", "Al", "Al", "Al", "P", "Al", "Al", "Al", "Al", "P", "P", "Al", "P", "P", "P", "Al", "P", "Al", "Al", "Al", "P", "P", "Al", "P", "N", "N", "N", "Mo", "N", "N", "N", "Mo", "Mo", "Mo", "Mo", "Mo", "Mo", "Mo", "N", "Mo", "Mo", "Mo", "Mo", "Mo", "N", "Mo", "Mo", "Mo", "Mo", "Mo", "Mo", "N", "N", "N", "Mo", "Mo", "N", "N", "Mo", "Mo", "Mo", "Mo", "Mo", "Mo", "Mo", "Mo", "N", "N", "N", "Mo", "Mo", "Mo", "N", "N", "N", "Mo", "Mo", "Mo", "Mo", "Mo", "Mo", "Mo", "Mo", "Mo", "N", "N", "N", "Mo", "Mo", "Mo", "N", "N", "N", "Mo", "Mo", "Mo", "Mo", "Mo", "Mo", "Mo", "Mo", "Mo", "N", "N", "N", "Mo", "Mo", "Mo", "N", "N", "N", "Mo", "Mo", "Mo"], "cartesian_positions_angstrom": [[-5.244, -9.842, -17.34], [-5.301, -0.551, -17.23], [-3.149, -9.11, -17.267], [-9.832, -5.514, -17.229], [-3.3, 0.141, -17.354], [-4.228, -2.43, -17.312], [-7.138, -6.159, -17.359], [-8.028, 0.273, -17.371], [-2.176, -1.714, -17.294], [-9.094, -2.403, -17.234], [-6.067, -3.53, -17.32], [-0.239, -0.741, -17.259], [-7.1, -1.659, -17.322], [-8.089, -4.279, -17.198], [-4.271, 2.054, -17.317], [-4.104, -7.206, -17.336], [-3.207, -4.325, -17.331], [-7.012, 2.812, -17.278], [-9.008, -7.028, -15.253], [-3.412, -8.933, -15.298], [-1.327, -3.493, -15.35], [-4.095, -2.742, -15.345], [-6.048, -8.141, -15.391], [-5.18, -5.205, -15.308], [-6.035, 1.095, -15.308], [-2.215, -6.455, -15.255], [-0.367, -0.76, -15.227], [-8.115, 0.176, -15.391], [-3.091, 0.158, -15.242], [-7.843, -4.427, -15.193], [-7.001, -6.285, -15.232], [-4.254, -7.046, -15.228], [-4.175, 2.026, -15.24], [-3.126, -4.587, -15.251], [-7.087, 2.913, -15.19], [-7.084, -1.575, -15.096], [-2.348, -1.797, -13.949], [-9.278, -3.035, -13.77], [-5.288, -9.691, -13.7], [-5.962, -3.376, -13.774], [-4.82, -0.418, -13.328], [-10.041, -5.388, -13.426], [-6.071, 0.973, -12.96], [-7.493, -0.097, -12.97], [-5.695, -8.166, -11.744], [-3.884, -6.647, -11.815], [-7.848, -7.055, -11.917], [-1.877, -2.297, -11.63], [-7.449, 4.202, -11.681], [-5.828, 2.407, -11.708], [-9.715, -2.457, -11.484], [-5.818, -2.88, -11.41], [-4.032, -1.372, -11.331], [-7.611, -1.381, -11.198], [-1.926, -3.978, -9.832], [-9.605, -4.093, -9.745], [-1.909, 1.374, -9.768], [-3.827, -5.505, -9.788], [-7.805, -5.677, -9.884], [-7.671, 5.504, -9.702], [-5.858, -4.313, -9.61], [-5.821, 1.422, -9.565], [-3.902, 0.086, -9.528], [-7.752, 0.126, -9.45], [-5.771, -8.203, -7.812], [-1.934, -2.713, -7.796], [-9.657, -2.77, -7.751], [-5.83, -2.78, -7.758], [-5.805, 2.796, -7.686], [-3.822, -6.837, -7.788], [-7.746, 4.142, -7.752], [-7.725, -6.846, -7.79], [-3.889, -1.391, -7.697], [-7.75, -1.384, -7.649], [-3.865, 0.004, -5.794], [-5.797, -4.117, -5.8], [-7.729, -5.485, -5.837], [-5.803, 1.372, -5.787], [-7.754, 5.484, -5.807], [-1.932, -4.087, -5.835], [-3.853, -5.486, -5.834], [-1.938, 1.395, -5.831], [-7.743, 0.015, -5.768], [-9.67, -4.12, -5.802], [-5.804, -8.208, -3.869], [-3.869, -1.368, -3.869], [-5.804, -2.736, -3.869], [-7.738, -6.84, -3.869], [-9.673, -2.736, -3.869], [-7.738, 4.104, -3.869], [-1.935, -2.736, -3.869], [-3.869, -6.84, -3.869], [-5.804, 2.736, -3.869], [-7.738, -1.368, -3.869], [-3.869, -5.472, -1.935], [-1.935, 1.368, -1.935], [-3.869, 0.0, -1.935], [-5.804, -4.104, -1.935], [-7.738, 0.0, -1.935], [-9.673, -4.104, -1.935], [-7.738, 5.472, -1.935], [-1.935, -4.104, -1.935], [-7.738, -5.472, -1.935], [-5.804, 1.368, -1.935], [-1.935, -2.736, 0.0], [-3.869, -6.84, 0.0], [-5.804, -8.208, 0.0], [-3.869, -1.368, 0.0], [-5.804, 2.736, 0.0], [-7.738, -1.368, 0.0], [-9.673, -2.736, 0.0], [-7.738, 4.104, 0.0], [-5.804, -2.736, 0.0], [-7.738, -6.84, 0.0], [-7.738, 5.472, 1.935], [-1.935, -4.104, 1.935], [-3.869, -5.472, 1.935], [-1.935, 1.368, 1.935], [-7.738, -5.472, 1.935], [-5.804, 1.368, 1.935], [-7.738, 0.0, 1.935], [-9.673, -4.104, 1.935], [-3.869, 0.0, 1.935], [-5.804, -4.104, 1.935], [-9.673, -2.736, 3.869], [-7.738, 4.104, 3.869], [-1.935, -2.736, 3.869], [-3.869, -6.84, 3.869], [-5.804, -2.736, 3.869], [-7.738, -6.84, 3.869], [-5.804, 2.736, 3.869], [-7.738, -1.368, 3.869], [-5.804, -8.208, 3.869], [-3.869, -1.368, 3.869], [-7.748, 0.021, 5.791], [-9.661, -4.132, 5.765], [-7.735, 5.442, 5.83], [-1.95, -4.082, 5.844], [-3.864, -0.016, 5.834], [-5.818, -4.088, 5.786], [-7.724, -5.491, 5.824], [-5.793, 1.363, 5.815], [-3.882, -5.446, 5.775], [-1.928, 1.348, 5.813], [-3.882, -6.843, 7.673], [-7.738, 4.021, 7.765], [-7.75, -1.276, 7.763], [-7.714, -6.88, 7.792], [-3.88, -1.35, 7.821], [-9.679, -2.686, 7.619], [-5.83, -2.663, 7.67], [-5.783, -8.26, 7.76], [-1.974, -2.76, 7.836], [-5.76, 2.696, 7.77], [-9.774, -4.154, 9.424], [-7.71, 0.164, 9.706], [-3.856, -5.504, 9.603], [-7.819, -5.381, 9.635], [-7.729, 5.315, 9.732], [-5.789, -4.176, 9.459], [-1.913, 1.24, 9.687], [-3.85, -0.098, 9.866], [-1.989, -4.049, 9.867], [-5.673, 1.461, 9.812], [-7.626, -1.387, 11.407], [-9.554, -2.758, 11.269], [-3.83, -6.961, 11.438], [-5.962, -8.331, 11.558], [-5.104, 2.997, 11.576], [-6.13, -3.224, 11.515], [-7.71, 3.921, 11.789], [-3.587, -1.192, 12.047], [-1.976, -3.039, 12.11], [-8.103, -5.42, 12.088], [-6.121, -9.135, 13.343], [-9.31, 1.065, 13.392], [-5.23, 2.552, 13.426], [-1.417, -0.265, 13.491], [-6.278, 0.226, 13.584], [-5.353, -6.267, 13.677], [-9.942, -1.892, 13.766], [-3.388, -5.625, 13.65], [-4.223, 0.669, 13.609], [-9.122, -3.832, 13.648], [-7.388, 1.997, 13.627], [-7.249, -7.246, 13.616], [-10.054, -6.443, 13.667], [-4.212, -8.108, 13.732], [-11.134, -4.588, 13.726], [-8.141, -0.888, 13.812], [-5.553, -1.711, 13.663], [-6.48, -4.564, 13.691], [-5.228, 2.726, 15.537], [-9.177, 0.951, 15.565], [-1.391, -0.119, 15.564], [-2.345, 1.762, 15.559], [-6.236, -0.008, 15.643], [-3.407, -0.851, 15.582], [-10.298, -1.63, 15.727], [-5.171, -6.512, 15.702], [-7.318, -2.837, 15.708], [-5.276, -1.961, 15.628], [-10.142, -6.385, 15.743], [-2.438, -2.708, 15.686], [-8.149, 3.479, 15.656], [-8.187, -5.426, 15.757], [-9.252, -3.531, 15.802], [-6.186, -4.639, 15.768], [-4.219, -3.813, 15.763], [-11.139, -4.439, 15.835], [-3.429, -5.409, 17.775], [-7.278, -7.348, 17.738], [-7.285, 1.781, 17.738], [-4.267, 0.958, 17.64], [-8.199, -0.795, 17.705], [-4.317, -8.23, 17.742], [-9.25, 1.038, 17.764], [-5.361, -6.36, 17.816], [-5.36, 2.777, 17.72], [-5.181, -1.94, 17.751], [-9.102, -3.738, 17.844], [-1.308, -0.089, 17.746], [-10.103, -1.808, 17.826], [-2.341, 1.743, 17.722], [-6.204, -0.065, 17.751], [-2.577, -2.623, 17.77], [-6.327, -4.442, 17.82], [-6.415, 4.674, 17.801], [-11.132, -4.598, 19.918], [-3.408, -0.953, 19.876], [-7.254, -2.809, 19.954], [-4.322, -3.585, 19.904], [-8.2, -5.403, 19.828], [-8.174, 3.684, 19.873], [-9.243, -3.538, 19.917], [-1.51, 0.058, 19.841], [-5.39, -1.738, 19.841], [-5.151, -6.517, 19.892], [-5.181, 2.597, 19.818], [-9.024, 0.835, 19.866], [-6.185, 4.494, 19.904], [-2.332, -2.778, 19.894], [-6.214, -4.671, 19.92], [-10.285, -1.688, 19.901], [-2.52, 1.938, 19.855], [-6.432, 0.142, 19.831], [-7.251, 1.867, 21.968], [-3.476, -5.297, 21.966], [-7.265, -7.364, 22.035], [-4.241, -8.367, 21.946], [-4.339, 0.987, 21.994], [-8.135, -1.001, 21.964], [-5.357, 2.853, 21.908], [-9.188, 0.885, 21.94], [-5.268, -6.469, 21.961], [-1.313, -0.116, 21.951], [-5.214, -1.932, 21.953], [-9.224, -3.624, 21.995], [-6.235, -0.024, 21.863], [-10.18, -1.711, 21.978], [-2.34, 1.75, 21.92], [-6.429, 4.692, 21.975], [-2.471, -2.705, 21.98], [-6.232, -4.542, 22.008]]}}], "notes_on_the_results": {"notes": ["in 1 of its 2 cells the two crystals have mixed, so the interface isn't abrupt: the barrier there is that of the mixed layer found, and not of the contact's own crystal and face, and the interface energy includes the heat of that reaction, as far as this thin cell and short search let it go", "the search could add or remove atoms at the chemical potentials given, as if from a reservoir, and the interface energy includes what that gained; had the two crystals been their only source, with pure elements left over, the same cells would give 1.73 J/m², or less if those elements reacted in turn", "the learned potential has this contact's own cell up to 4% from r²SCAN's, so its choice of cells, and the strain energy that the interface energy rests on, are less sure"]}, "run_times": ["structure search with the learned potential PET-MAD, 2 runs (264 to 296 atoms): 998 to 1,375 s each on 16 vCPUs (AMD EPYC, Intel Xeon).", "r²SCAN relaxation in our DFT code (296 atoms): 824 s on 60 vCPUs (AMD EPYC).", "r²SCAN single point in our DFT code (296 atoms): 867 s on 60 vCPUs (AMD EPYC).", "r²SCAN relaxation in our DFT code (264 atoms): 1,640 s on 16 vCPUs (AMD EPYC).", "r²SCAN single point in our DFT code (264 atoms): 160 s on 60 vCPUs (Intel Xeon)."]}